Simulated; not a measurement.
{"formula": "Sc3Co8Ge", "space_group": "R3m", "property": "magnetic ground state among collinear orders", "method": {"name": "r²SCAN", "program": "dft", "known_error": "On metals of V to Ni other than oxides and halides in our tests, it told rightly whether a magnet has a net moment or is an antiferromagnet in 82 of 96, made strong magnets' net moments 14% too large on average, and gave moments to 13 of 22 that have no magnetic order. Its competing phases and elements may have used any of our builds. Put on one zero, their energies agreed within 0.13 meV per atom in nine of ten, but about one magnetic run in fifty ended in another state."}, "notes": ["The moments are spins alone, and a site's is that within a sphere whose radius is about 0.4 of its atom's shortest bond.", "A label such as Sc1 counts that element's sites, in the structure's order.", "Moments that are too large can reverse the polarisation's sign, as they do in iron.", "r²SCAN puts the magnetic metals Cr, Fe and Co too low in energy beside many of their compounds, so one that has been made can seem unstable, most of all where that element is among its competing phases.", "In our tests r²SCAN made most magnetic metals' net moments too large, a few by over half. A weak moment can be several times too large, and even a large one may not be real."], "caution": "Some of these results are doubtful; see the notes after them.", "values": {"magnetic_order": "ferromagnetic", "kind_of_order_is_decided_in_this_method": true, "net_moment_μB_per_formula_unit": 11.02, "magnetisation_T": 0.8, "site_moments_μB": {"Sc1": -0.35, "Sc2": -0.43, "Sc3": -0.34, "Co1": 1.81, "Co2": 1.67, "Co3": 1.73, "Co4": 1.67, "Ge": 0.09}, "spin_polarisation_at_fermi_level_percent": -77, "list_of_orders": [{"order": "parallel spins", "energy_meV_per_magnetic_atom": 0}, {"order": "spins opposed in none of the Co1–Co4 pairs at 2.41 Å, all of the Co1–Co3 pairs at 2.41 Å, none of the Co2–Co3 pairs at 2.42 Å and none of the Co2–Co4 pairs at 2.43 Å", "energy_meV_per_magnetic_atom": 30}, {"order": "spins opposed in all of the Co1–Co4 pairs at 2.41 Å, none of the Co1–Co3 pairs at 2.41 Å, none of the Co2–Co3 pairs at 2.42 Å and none of the Co2–Co4 pairs at 2.43 Å", "energy_meV_per_magnetic_atom": 46}]}, "structure": {"cell": {"a": 4.848, "c": 23.665}, "sites": [["Sc", "3a", 0, 0, 0], ["Sc", "3a", 0, 0, 0.1275], ["Sc", "3a", 0, 0, 0.5076], ["Co", "3a", 0, 0, 0.3149], ["Co", "3a", 0, 0, 0.815], ["Co", "9b", 0.1644, 0.8356, 0.8992], ["Co", "9b", 0.1673, 0.8327, 0.3974], ["Ge", "3a", 0, 0, 0.63]], "relaxed_in": "r²SCAN", "starting_structure": "a calculated one from the Alexandria database"}, "ground_state": {"method": "r²SCAN", "program": "dft", "energy_above_hull_meV_per_atom": 94}, "notes_on_the_results": {"notes": ["By their coarse meshes of k-points, the list's energies can be several meV off.", "The polarisation is averaged over about 0.1 eV, and is negative since it favours the minority spin.", "The opposed moments on Sc are too small to count in the order's name, and over 0.5 μB they would make it ferrimagnetic.", "This is the lowest state found from 20 collinear starts. The list's distances and energies, per Co, are from rougher runs with fewer k-points, on the structure relaxed from parallel spins. With the two compared states relaxed and with the full k-points, the best other state of short period (spins opposed in none of the Co1–Co4 pairs at 2.41 Å, all of Co1–Co3 at 2.41 Å, all of Co2–Co3 at 2.42 Å and none of Co2–Co4 at 2.43 Å) lies 51 meV per Co higher. An order that turns over less often, as with two layers up and two down, or unevenly, as with one spin in four, lies closer to parallel spins, at +23 meV per Co with the full k-points, but isn't counted as the best other state. At least one more order whose period is longer than the shortest in its direction lies closer too, and isn't counted either. The list leaves out further states, from +56 up.", "The best other state, which lay at +70 meV per Co in the rougher runs, has relaxed into a structure that differs from the ground state's by a strain of up to 2.3% and shifts of up to 0.11 Å. A start with parallel spins that is relaxed from there reaches no clearly lower form."]}}